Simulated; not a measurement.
{"formula": "Gd2Si4CN6", "space_group": "P2_1/c", "property": "relaxed structure and formation energy", "method": {"name": "r²SCAN", "program": "dft", "known_error": "On compounds other than oxides and halides in our tests, it missed measured formation enthalpies by 0.06 eV per atom and volumes by 1.6% on average. Its competing phases and elements may have used any of our builds. Put on one zero, their energies agreed within 0.13 meV per atom in nine of ten, but about one magnetic run in fifty ended in another state."}, "notes": ["A learned potential took the relaxation's first steps, and DFT finished it. No distortion of lower symmetry was looked for, except any that an order of spins or orbitals brings, so the crystal may be unstable against one.", "The hull is built from a list of measured and predicted phases of these elements, in the same method. Most of those were relaxed by a learned potential and then loosely by DFT, which in a few left the potential's cell as it was.", "A label such as Gd1 counts that element's sites, in the structure's order.", "Our list of phases has no other structure of this formula, so none was compared.", "The gap in r²SCAN is typically 20 to 30% too narrow, by our tests.", "r²SCAN can choose the wrong magnetic order, or give one to a crystal that really has none."], "caution": "Some of these results are doubtful; see the notes after them.", "values": {"formation_energy_eV_per_atom": -1.37, "energy_above_hull_meV_per_atom": 0, "cohesive_energy_eV_per_atom": 6.22, "band_gap_eV": 3.27, "gap_is_direct": false, "least_direct_gap_eV": 3.33, "density_g_per_cm3": 5.64, "volume_Å3_per_atom": 11.85, "magnetic_order": "antiferromagnetic", "kind_of_order_is_decided_in_this_method": false, "net_moment_μB_per_formula_unit": 0.0, "dimensions_of_bonding": 3, "is_polar": false, "nearest_neighbours_Å": {"Si–N": 1.72, "Si–C": 1.87, "Gd–N": 2.35}, "neighbours": {"Gd1": "6 N at 2.35 to 2.65 Å, 11 Si at 3.15 to 3.64 Å and 3 Gd (1 at 3.50, 1 at 3.69 and 1 at 3.73 Å) [2 more N at 3.49 to 3.50 Å]", "Gd2": "11 N (6 at 2.36 to 2.86 and 5 at 3.23 to 3.69 Å), 6 Si at 3.14 to 3.44 Å and 3 Gd (1 at 3.50, 1 at 3.68 and 1 at 3.69 Å) [1 more N at 4.41 Å]", "Si1": "3 N (2 at 1.74 and 1 at 1.76 Å), 1 C at 1.91 Å, 6 Si at 2.95 to 3.04 Å and 1 Gd at 3.15 Å [SiN₃C tetrahedron, angles 105 to 114°]", "Si2": "3 N (1 at 1.72, 1 at 1.73 and 1 at 1.75 Å), 1 C at 1.91 Å, 5 Si at 2.91 to 3.06 Å and 1 Gd at 3.14 Å [SiN₃C tetrahedron, angles 104 to 114°]", "Si3 and Si4": "3 N at 1.72 to 1.75 Å and 1 C at 1.87 to 1.92 Å [SiN₃C tetrahedron, angles 104 to 114°]", "C": "4 Si (1 at 1.87, 2 at 1.91 and 1 at 1.92 Å)", "N1 and N2": "2 Si at 1.73 to 1.75 Å (116 to 120° apart) and 3 Gd (2 at 2.35 to 2.65 and 1 at 3.23 to 3.34 Å)", "N3, N4 and N5": "2 Si at 1.73 to 1.76 Å (113 to 116° apart) and 2 Gd at 2.36 to 2.53 Å", "N6": "2 Si at 1.72 Å (125° apart) and 2 Gd at 2.37 and 2.86 Å"}, "shortest_distances_of_other_pairs_Å": {"Gd–C": 3.51}, "lowest_mixture_of_other_formulas": [{"formula": "Gd3Si6N11", "space_group": "P4bm", "share_of_atoms": 0.769, "formation_energy_eV_per_atom": -1.51, "structure_is_by_analogy": true}, {"formula": "SiC", "space_group": "P6_3mc", "share_of_atoms": 0.154, "formation_energy_eV_per_atom": -0.3, "structure_is_from": "the Materials Project"}, {"formula": "GdN", "space_group": "Fm-3m", "share_of_atoms": 0.077, "formation_energy_eV_per_atom": -1.779, "structure_is_from": "the Materials Project"}], "energy_above_that_mixture_meV_per_atom": -26}, "structure": {"cell": {"a": 5.953, "b": 9.961, "c": 11.951, "beta": 119.62}, "sites": [["Gd", "4e", 0.1612, 0.0882, 0.4212], ["Gd", "4e", 0.1665, 0.0615, 0.9032], ["Si", "4e", 0.1749, 0.2298, 0.6604], ["Si", "4e", 0.3038, 0.7096, 0.8243], ["Si", "4e", 0.3367, 0.7091, 0.5785], ["Si", "4e", 0.4908, 0.5196, 0.2471], ["C", "4e", 0.4767, 0.7076, 0.2441], ["N", "4e", 0.0019, 0.2064, 0.0043], ["N", "4e", 0.0134, 0.2355, 0.2449], ["N", "4e", 0.1971, 0.0565, 0.6395], ["N", "4e", 0.2742, 0.5387, 0.7862], ["N", "4e", 0.439, 0.542, 0.6036], ["N", "4e", 0.4649, 0.7257, 0.989]], "relaxed_in": "r²SCAN", "before_relaxation": {"source": "a calculated one from the Materials Project", "space_group": "P2_1/c", "cell": {"a": 6, "b": 10.014, "c": 12.016, "beta": 119.57}, "sites": [["Gd", "4e", 0.1622, 0.0841, 0.4192], ["Gd", "4e", 0.1683, 0.065, 0.905], ["Si", "4e", 0.1771, 0.2278, 0.6593], ["Si", "4e", 0.2987, 0.7071, 0.8234], ["Si", "4e", 0.3342, 0.7135, 0.5795], ["Si", "4e", 0.4941, 0.5191, 0.2507], ["C", "4e", 0.4772, 0.7072, 0.2476], ["N", "4e", 0.0041, 0.2106, 0.002], ["N", "4e", 0.0176, 0.2362, 0.2448], ["N", "4e", 0.202, 0.0545, 0.6391], ["N", "4e", 0.264, 0.5382, 0.7777], ["N", "4e", 0.4399, 0.5465, 0.6011], ["N", "4e", 0.4539, 0.7121, 0.9895]]}}, "notes_on_the_results": {"notes": ["Through its 6 N, Gd1 shares faces with 2 Gd, edges with 1 Gd and 1 Si, and corners with 3 Gd (Gd–N–Gd 150 to 175°) and 10 Si. Through its 11 N, Gd2 shares faces with 4 Gd and 1 Si, edges with 8 Si, and corners with 7 Gd and 3 Si. Through its 1 C and 3 N, Si1 shares edges with 3 Gd, and corners with 3 Gd and 6 Si (Si–N/C–Si 105 to 120°). Through their 1 C and 3 N, Si2 and Si4 each share edges with 2 Gd, and corners with 4 Gd and 6 Si (Si–N/C–Si 105 to 125°). Through its 1 C and 3 N, Si3 shares a face with 1 Gd, edges with 2 Gd, and corners with 2 Gd and 6 Si (Si–N/C–Si 105 to 125°).", "The formation energy is relative to ferromagnetic hcp Gd, diamond Si, graphite and N₂ molecules.", "The relaxed crystal is itself among the listed phases, one from the Materials Project, and the Materials Project or the COD lists a sample in its space group.", "The magnetic order is undecided, since the lowest states are too close to rank with confidence.", "The band gap is indirect, from the zone-boundary point k = (0.5, 0, 0) to Γ. The least direct gap lies at a point near k = (0.03, 0, 0.08). Here k is in the reciprocal axes of the conventional cell."]}, "run_times": {"relaxation_and_ground_state": ["The learned potential PET-OMat, first guess at the structure, which DFT may not use (52 atoms): 20 s on 4 vCPUs (AMD EPYC).", "r²SCAN single point, 57 runs (spin-polarised): from 12 s (52 atoms, 16 k-points, light settings) to 92 s (52 atoms, 60 k-points) on 16 vCPUs (AMD EPYC), summing to 22 min.", "r²SCAN relaxation (52 atoms, 16 k-points, spin-polarised, 7 steps): 43 s on 16 vCPUs (AMD EPYC).", "r²SCAN single point with band energies, 3 runs (52 atoms, 60 k-points, spin-polarised): from 77 s (bands at 10 k-points) to 2.6 min (bands at 69 k-points) on 16 vCPUs (AMD EPYC), summing to 5.2 min.", "Together these used 7.4 vCPU-hours."]}}